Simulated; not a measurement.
{"formula": "Hf2Ru3Sb2", "space_group": "R3m", "property": "dielectric response", "method": {"name": "r²SCAN perturbation theory, at 0 K", "program": "dft", "known_error": "In our tests against measurements, in r²SCAN, electronic permittivities over 5, in transition metals' compounds, were typically 16% too high (12 crystals), and static ones over 40 were from 6 to 130% too high, the largest worst (8, mostly measured at room temperature)."}, "notes": ["In our tests on crystals that have gaps under 1.5 eV and no Pb or Bi, the electronic permittivity was up to 40% off.", "The indices and the reflectance, at normal incidence, hold well below the gap and above the vibrations, and the polarisability is by Clausius and Mossotti's relation. A single permittivity is a mean over directions, and the single index and the reflectance follow from the mean electronic permittivity. The principal indices are listed lowest first, and the birefringence is their spread.", "Tensors have x along a and y in the plane of a and b, and a Born tensor is that of the atom at its site's listed position, with a row for each direction of the field. An element's sites are numbered in the structure's order.", "The listed frequencies are harmonic, at Γ and transverse, with each degenerate set given once. Stability away from Γ wasn't calculated.", "The static permittivity is for a cell that keeps its shape, so it leaves out any part from a piezoelectric strain.", "The values leave out spin–orbit coupling."], "caution": "Some of these results are doubtful; see the notes after them.", "values": {"static_permittivity": 42.1, "electronic_permittivity": 23.0, "ionic_permittivity": 19.2, "refractive_index": 4.79, "principal_refractive_indices": [4.729, 4.823, 4.823], "birefringence": 0.093, "reflectance_below_the_gap": 0.429, "electronic_polarisability_Å3_per_formula_unit": 26.6, "static_permittivity_tensor": [[43.2, 0, 0], [0, 43.2, 0], [0, 0, 39.9]], "electronic_permittivity_tensor": [[23.3, 0, 0], [0, 23.3, 0], [0, 0, 22.4]], "born_charges_e": [{"site": "Hf1", "mean": 4.3, "tensor": [[3.6, 0, 0], [0, 3.6, 0], [0, 0, 5.7]]}, {"site": "Hf2", "mean": 4.89, "tensor": [[5.62, 0, 0], [0, 5.62, 0], [0, 0, 3.43]]}, {"site": "Ru1", "mean": -6.6, "tensor": [[-6.68, 0, 0], [0, -6.68, 0], [0, 0, -6.45]]}, {"site": "Ru2", "mean": -7.37, "tensor": [[-7.29, 0, 0], [0, -7.29, 0], [0, 0, -7.53]]}, {"site": "Ru3", "mean": -4.05, "tensor": [[-4.39, 0, 0], [0, -4.39, 0], [0, 0, -3.37]]}, {"site": "Sb1", "mean": 5.07, "tensor": [[5.82, 0, 0], [0, 5.82, 0], [0, 0, 3.57]]}, {"site": "Sb2", "mean": 3.76, "tensor": [[3.32, 0, 0], [0, 3.32, 0], [0, 0, 4.65]]}], "infrared_active_frequencies_cm-1": [109, 131, 149, 158, 160, 174, 183, 187, 204, 209, 211, 225], "permittivity_that_each_adds": [0.06, 2.22, 0.05, 0.23, 0.03, 1.1, 2.81, 6.49, 2.02, 2.49, 1.53, 0.14], "other_optical_frequencies_cm-1": [], "highest_polar_longitudinal_frequency_cm-1": 260}, "structure": {"cell": {"a": 4.481, "c": 21.853}, "sites": [["Hf", "3a", 0, 0, 0], ["Hf", "3a", 0, 0, 0.4928], ["Ru", "3a", 0, 0, 0.1245], ["Ru", "3a", 0, 0, 0.6189], ["Ru", "3a", 0, 0, 0.8731], ["Sb", "3a", 0, 0, 0.2517], ["Sb", "3a", 0, 0, 0.7433]], "relaxed_in": "r²SCAN", "starting_structure": "a calculated one from the Open Quantum Materials Database"}, "ground_state": {"method": "r²SCAN", "program": "dft", "energy_above_hull_meV_per_atom": 0, "magnetic_order": "none"}, "notes_on_the_results": {"notes": ["The k-mesh may be coarse for the vibrations. It wasn't refined further, since a small error in their forces would change the static permittivity by under 4%.", "The least direct gap is only 0.92 eV in r²SCAN, whose gaps are usually too narrow, so the electronic permittivity and the figures that grow with it may be too large. In our tests r²SCAN's ε∞ was 7% above measurement in GaAs, but 29% in Cu₂O, whose band edge has d states.", "Of the 19.2 that the ions add to the mean permittivity, 6.49 comes from the vibration at 187 cm⁻¹ (kinetic energy 64% Ru and 29% Hf), 2.81 from that at 183 cm⁻¹ (56% Ru and 43% Sb) and 2.49 from that at 209 cm⁻¹ (54% Ru and 45% Sb). The lowest vibration that adds 0.1 or more is at 131 cm⁻¹ (55% Sb, 24% Ru and 21% Hf), and adds 2.22. The polar vibrations' mean frequency, weighted by what each adds and taken over inverse squares, is 180 cm⁻¹.", "The lowest optical vibration's kinetic energy is 67% Hf and 23% Ru, and the highest one's 97% Ru.", "The remaining notes are on the crystal's structure and ground state.", "Without spin–orbit coupling, a narrow gap in r²SCAN of a compound of Sb, Te, Hg or Tl can be too wide as well as too narrow."]}, "run_times": {"this_property": ["r²SCAN DFPT Γ-point phonons, permittivity and Born charges with their ground state (7 atoms, 196 k-points, further k-points of its own for the field's response): 52 s on 16 vCPUs (AMD EPYC)."]}}